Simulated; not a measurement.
{"formula": "Sr2Mg3Cu2", "space_group": "C2/m", "property": "electric field gradients and quadrupole couplings", "method": {"name": "r²SCAN", "program": "dft", "known_error": "In our tests on 74 crystals, 83 quadrupole couplings of various elements lay typically 10% from the measured ones, and within 25% four times in five, though small ones can be far off."}, "notes": ["The gradients are for atoms at rest. Vzz is the tensor's principal value of largest size. A coupling is the size of eQVzz/h, for the isotope's tabulated quadrupole moment Q (Stone, IAEA, INDC(NDS)-0833, 2021). A site's number counts its element's sites in the structure's order."], "caution": "Some of these results are doubtful; see the notes after them.", "structure": {"cell": {"a": 11.353, "b": 4.404, "c": 8.01, "beta": 117.18}, "sites": [["Sr", "4i", 0.3623, 0, 0.2227], ["Mg", "2a", 0, 0, 0], ["Mg", "4i", 0.1468, 0, 0.4318], ["Cu", "4i", 0.364, 0, 0.7937]], "relaxed_in": "r²SCAN", "starting_structure": "a calculated one from the Alexandria database"}, "values": {"sites": {"Sr": {"Vzz_1e21_V_per_m2": -3.75, "asymmetry": 0.89, "isotope": "87Sr", "quadrupole_coupling_size_MHz": 27.6, "highest_NQR_line_MHz": 4.29}, "Mg1": {"Vzz_1e21_V_per_m2": 1.94, "asymmetry": 0.01, "isotope": "25Mg", "quadrupole_coupling_size_MHz": 9.33, "highest_NQR_line_MHz": 2.8}, "Mg2": {"Vzz_1e21_V_per_m2": 0.91, "asymmetry": 0.73, "isotope": "25Mg", "quadrupole_coupling_size_MHz": 4.37, "highest_NQR_line_MHz": 1.21}, "Cu": {"Vzz_1e21_V_per_m2": 2.84, "asymmetry": 0.57, "Vzz_axis": "along a", "isotope": "63Cu", "quadrupole_coupling_size_MHz": 15.1, "highest_NQR_line_MHz": 7.96}}}, "ground_state": {"method": "r²SCAN", "program": "dft", "energy_above_hull_meV_per_atom": 45, "magnetic_order": "none"}, "notes_on_the_results": {"notes": ["By Löwdin's projections, Cu's d orbitals hold 9.83 electrons, and dxy + dx²−y² − (dxz + dyz)/2 − dz² is 0.00, with z along the axis of Vzz. These counts move charge from anions to cations, so they compare only between sites with like neighbours, and to about 0.03 electron. A positive imbalance makes Vzz more positive, but uneven p orbitals, which aren't counted, often outweigh it.", "At Sr, Mg1 and Mg2, a coarser mesh of k-points may change the gradient by up to a quarter, or by 0.04 × 10²¹ V/m² where it is small.", "Where the asymmetry is near 1, Vzz's sign and axis say little."]}, "run_times": {"this_property": ["r²SCAN single point with electric field gradients, 2 runs (7 atoms): 12 s (1,120 k-points) and 24 s (2,304 k-points) on 16 vCPUs (AMD EPYC).", "r²SCAN single point (7 atoms, 480 k-points): 34 s on 4 vCPUs (AMD EPYC).", "Together these used 12 vCPU-minutes."]}}